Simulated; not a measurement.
{"formula": "AgBi(SeO4)2", "space_group": "I-4", "property": "Bader charges", "method": {"name": "r²SCAN, with Bader's analysis of the density", "program": "our DFT code", "known_error": "In our tests on over 100 crystals, our DFT code's and VASP's mean charges of an element differed by 0.01 e in the median, and by about 0.3 e at most, in perchlorates, where our DFT code's match a calculation with all the electrons."}, "notes": ["A Bader charge is not an oxidation state: in a salt it's usually smaller, and in an alloy it also counts how the atoms share the space.", "Our own script averages the atoms' charges, and gives any maximum of the density on a bond between two like atoms of a non-metal or metalloid to those atoms.", "The values leave out spin–orbit coupling.", "The remaining notes are on the crystal's structure and ground state.", "r²SCAN puts Cu's and Ag's filled d levels too high, so such a compound's gap is typically 0.8 to 1.5 eV too narrow, and can close.", "With spin–orbit coupling a gap in r²SCAN is usually too narrow, so it needn't be nearer the real one than the gap without."], "structure": {"cell": {"a": 5.12, "c": 11.748}, "sites": [["Ag", "2a", 0, 0, 0], ["Bi", "2c", 0, 0.5, 0.25], ["Se", "2b", 0, 0, 0.5], ["Se", "2d", 0, 0.5, 0.75], ["O", "8g", 0.1276, 0.2372, 0.4216], ["O", "8g", 0.1349, 0.7391, 0.8247]], "relaxed_in": "r²SCAN", "starting_structure": "a calculated one, made by putting other elements into a structure from the Materials Project or the Crystallography Open Database and relaxing it with the learned potential PET-OMat"}, "values": {"mean_charges_e": {"Ag": 0.81, "Bi": 2.18, "Se": 2.96, "O": -1.11}, "mean_basin_volumes_Å3": {"Ag": 16.9, "Bi": 16.8, "Se": 7.6, "O": 13.1}}, "ground_state": {"method": "r²SCAN", "program": "our DFT code", "energy_above_hull_meV_per_atom": 0, "magnetic_order": "none"}, "run_times": {"this_property": ["Our DFT code, r²SCAN single point with Bader charges (12 atoms, 256 k-points): 19 s on 4 vCPUs (AMD EPYC)."]}}